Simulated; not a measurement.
{"formula": "KSc(SO4)2", "space_group": "P-3m1", "property": "Bader charges", "method": {"name": "r²SCAN, with Bader's analysis of the density", "program": "our DFT code", "known_error": "In our tests on over 100 crystals, our DFT code's and VASP's mean charges of an element differed by 0.01 e in the median, and by about 0.3 e at most, in perchlorates, where our DFT code's match a calculation with all the electrons."}, "notes": ["A Bader charge is not an oxidation state: in a salt it's usually smaller, and in an alloy it also counts how the atoms share the space.", "Our own script averages the atoms' charges, and gives any maximum of the density on a bond between two like atoms of a non-metal or metalloid to those atoms.", "The remaining notes are on the crystal's structure and ground state.", "The gap in r²SCAN is typically 20 to 30% too narrow, by our tests."], "values": {"mean_charges_e": {"K": 0.91, "Sc": 2.24, "S": 4.14, "O": -1.43}, "mean_basin_volumes_Å3": {"K": 20.2, "Sc": 8.3, "S": 3.5, "O": 16.9}}, "structure": {"cell": {"a": 5.244, "c": 7.539}, "sites": [["K", "1a", 0, 0, 0], ["Sc", "1b", 0, 0, 0.5], ["S", "2d", "1/3", "2/3", 0.2626], ["O", "2d", "1/3", "2/3", 0.0712], ["O", "6i", 0.1805, 0.8195, 0.3323]], "relaxed_in": "r²SCAN", "starting_structure": "a calculated one from the Materials Cloud three-dimensional crystals database, as copied in the data set Massive Atomic Diversity"}, "ground_state": {"method": "r²SCAN", "program": "our DFT code", "energy_above_hull_meV_per_atom": 13, "magnetic_order": "none"}, "notes_on_the_results": {"notes": ["The basins leave out 5% of the cell, where the density is under 0.001 electrons per bohr³.", "The remaining notes are on the crystal's structure and ground state.", "The crystal lies 13 meV per atom above another structure of this formula, one from the Materials Project in space group C2/m."]}, "run_times": {"this_property": ["Our DFT code, r²SCAN single point with Bader charges (12 atoms, 240 k-points): 15 s on 4 vCPUs (AMD EPYC)."]}}